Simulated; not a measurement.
{"formula": "Ba2MgSn", "space_group": "Fm-3m", "property": "Mössbauer parameters", "of": {"nucleus": "119Sn"}, "method": {"name": "r²SCAN", "program": "dft", "known_error": "In our tests its isomer shifts missed 27 measured ones by 0.12 mm/s on average, and its splittings were typically a quarter off, and too large for tin(II)."}, "notes": ["The parameters are for atoms at rest. Velocities are for the γ ray of 23.87 keV.", "The isomer shift is against CaSnO₃ or SnO₂, from the density at the nucleus by a straight line that is fitted to the measured shifts of 27 sites. How well it ranks similar crystals hasn't been tested.", "The values leave out spin–orbit coupling."], "structure": {"cell": {"a": 8.547}, "sites": [["Ba", "8c", 0.25, 0.25, 0.25], ["Mg", "4a", 0, 0, 0], ["Sn", "4b", 0.5, 0.5, 0.5]], "relaxed_in": "r²SCAN", "starting_structure": "a calculated one from the Alexandria database"}, "values": {"sites": {"Sn": {"isomer_shift_mm_per_s": 2.1, "quadrupole_splitting_mm_per_s": 0}}}, "ground_state": {"method": "r²SCAN", "program": "dft", "energy_above_hull_meV_per_atom": 126, "magnetic_order": "none"}, "notes_on_the_results": {"notes": ["By Löwdin's projections, Sn's valence shell holds 1.47 s and 3.18 p electrons. These counts move charge from anions to cations, so they compare only between sites with like neighbours, and to about 0.03 electron. In a few test crystals an s electron was worth about +3.6 mm/s of shift, and a p electron −0.4."]}, "run_times": {"this_property": ["r²SCAN single point with electric field gradients, 2 runs (4 atoms): 12 s (14×14×14 k-mesh) and 19 s (19×19×19 k-mesh) on 4 vCPUs (AMD EPYC).", "r²SCAN single point (4 atoms, 11×11×11 k-mesh): 8 s on 4 vCPUs (AMD EPYC).", "Together these used 2.6 vCPU-minutes."]}}